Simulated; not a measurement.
{"property": "capture of carriers at a defect's level", "host": "Hf₀.₅Zr₀.₅O₂ in hafnia's polar orthorhombic form, with Hf and Zr in alternate (001) planes", "formula": "HfZrO4", "space_group": "Pc", "defect": "Al on a site of Zr next to a vacancy of O", "symbol": "Al_Zr–v_O", "level": "(-2/-3)", "lies_on": "site 1 of O's 4 kinds (1 Hf and 2 Zr at a mean 2.11 Å in the crystal)", "series": ["Capture at the levels of Al_Zr–v_O in Hf₀.₅Zr₀.₅O₂ in hafnia's polar orthorhombic form, with Hf and Zr in alternate (001) planes", "Capture at the (-2/-3) level of Al_Zr in Hf₀.₅Zr₀.₅O₂ in hafnia's polar orthorhombic form, with Hf and Zr in alternate (001) planes, alone and with a neighbouring defect", "Capture at the (-2/-3) level of v_O in Hf₀.₅Zr₀.₅O₂ in hafnia's polar orthorhombic form, with Hf and Zr in alternate (001) planes, alone and with a neighbouring defect"], "method": "Every value is calculated by DFT, and not measured, in our plane-wave PAW DFT code. Each is under its method's name: the screened hybrid HSE06; DD-r²SCAN, which is r²SCAN with a share of 1/ε∞ = 0.205 of unscreened exact exchange; the middle-range hybrid HISS; or plain r²SCAN, whose gap is too narrow. The cell has 144 sites, on r²SCAN's lattice, with one mean-value k-point and smooth cutoffs centred on 510 eV (HSE06 and HISS) and 540 eV (DD-r²SCAN and r²SCAN). Each charge's start came from a search of many sites, shapes and spins in r²SCAN and HSE06, on an earlier build. HSE06 relaxed those starts. To find two states that a downhill path joins, one charge's structure is then given the other charge and relaxed. Each method relaxed both states at those spins, and followed each along the line through the minima, with closed shells kept unpolarised. Lower electronic states were searched for at both minima's structures, and not at the other points. The points take a looser SCF tolerance than the default, which moved a test's energy by under 0.2 meV. Where the carrier leaves its orbital on the defect, the difference of the two curves is extended as a straight line. Levels have Kumagai and Oba's correction (Phys. Rev. B 89, 195205), and count from that method's own band edges. The ions beyond the cell are added, as a second vibration that a point charge displaces, to the relaxation energies, Huang–Rhys factors, light, barriers and cross-sections. Cross-sections follow Alkauskas, Yan and Van de Walle (Phys. Rev. B 90, 075202), on each method's anharmonic curves. All take HSE06's electron–phonon coupling with the bands within 26 meV of the edge, uncorrected for the cell's charge, and a point charge's Sommerfeld factor at HSE06's harmonic mean mass. That analysis is by our own code. There is no spin–orbit coupling, dispersion term, vibrational entropy or narrowing of the gap by vibrations.", "lab_check": {"result": "This kind missed most of the marks that were set before it was compared with measurements. Only its levels passed. The figures are HSE06's, mostly for Si, Ge and GaN, and no gate oxide or silicon nitride was checked.", "levels": "Passed in HSE06 and DD-r²SCAN, and missed in the other two. 55 of 57 were found, and missed by 0.13 eV on average (10% of the gap), and by up to 0.67. DD-r²SCAN's missed by 0.13, HISS's by 0.18 and r²SCAN's by 0.28. Differences within a host missed by 0.14 eV, which is 90% of their mean size, though those over 0.2 eV had the right sign in 93% of pairs. The only three in oxides (Ga₂O₃ and ZnO) were all about 0.4 eV too shallow (34 to 71% of their depth). HSE06's gaps of GaN and AlN are 8% too narrow, and the other hybrids' 5 to 16% too wide. Oxides' gaps may be further off.", "relaxation_energies": "Missed. 20 were too large by 0.17 eV on average (53% of the measured mean), as an offset and not a factor, and the other hybrids' were larger still. In GaN about 0.07 eV of that comes from how the measured ones are defined. Changes within a host were good to 28%, and those over 0.1 eV had the right sign in 96% of pairs. Ten phonon energies were 37% too low, largely as they leave out the ions beyond the cell.", "light": "Missed. All 16 energies were too low, by 0.45 eV on average (17%; DD-r²SCAN's missed by 12% and HISS's by 11%) and by up to 1.3 in ZnO, though changes over 0.2 eV within a host all had the right sign. Ten widths in GaN were within 11% on average, but their order was unreliable.", "cross_sections": "Missed badly. 30 of 44 got a value. The 16 that release under three times their relaxation energy were off by a median factor of 10, and by up to 10⁵. The other 14 were off by a median factor of about 6,000, and by up to 10¹⁰ or more, nearly all too low, as were all 7 at attractive centres.", "barriers": "Missed. The cross-sections' own had a value for only 11, which missed by 0.02 eV on average, or as much as their size. Of the 16 classical barriers on the curves, 8 were under 0.1 eV, and the rest were 0.12 to 2.3 eV. So a high barrier or a small cross-section here doesn't show that the real capture is slow."}, "known_error": "A random sample, of 69 levels of 25 defects, was repeated in HSE06 in a cell about twice as large, at one k-point. In gaps over 2 eV the levels moved by 0.3% of the gap on average, the relaxation energies by 1.5% of their mean and the barriers by 5% of theirs. In narrower gaps those were 1.3%, 7% and 27%, the last mostly in a few cases. Cross-sections typically moved under twofold, but at worst by over 10⁵ (in Ge). By the later, fuller set of those repeats, about one in nine distances between the minima, and one in seven Huang–Rhys factors, moved by 10% or more. Searching 26 crossings in all coordinates changed their barriers by about 20% of their mean, and lowered 5 by over 0.1 eV. In a small cell, VASP's HSE06 repeated 172 sums of the two relaxation energies to 0.3% of their mean in the wider gaps, and to 0.5% in the narrower. In one more it ended in another electronic state, and was 55% higher. A barrier that rests on an extended curve is rough. Searching 61 defects again, with three times the random moves, found a lower state at 7 of their 183 stable charges (4%).", "definitions": "Q is the mass-weighted distance along the straight line from the higher charge's minimum (x = 0) to the lower's (x = 1). A charge's relaxation energy is its energy at the other's structure above its own minimum. Its phonon energy is from the cell's curvature along Q about that minimum, and its Huang–Rhys factor counts the phonons in its relaxation. A barrier on the curves is the least classical energy at which the two states meet, with the carrier at its band's edge. Tunnelling or a crossing off the line can make a real activation energy far lower, and a repulsive centre's field adds to it. Marcus's is (released − λ)²/4λ, for the mean relaxation energy λ, where the two are within twofold. A capture is inverted if it releases more than the final charge's relaxation energy. Light's energies are vertical ones, between the level and that band's edge. They're given where they lie in the gap and both charges keep the carrier on the defect, and don't show that it glows. A width is at half height, for a Gaussian. It takes one vibration along the line for all those in the cell, and so is narrower than they would give wherever soft and stiff ones both take part. A cross-section is for direct capture by many phonons alone, into one final structure, and is the coefficient over √(3kT/m), with the density-of-states mass. It leaves out capture through excited or hydrogen-like states, other vibrations, Auger capture and light, so a real one can be far larger. The carrier is taken to be in its band, though many oxides trap holes by themselves. A host's atom between the sites, with an empty site beside it, has sometimes just swung aside by about 1 Å, with its bonds whole. A small v is a vacancy.", "notes_with_values_in_HSE06_unless_they_name_another_method": ["In this host HSE06 traps a hole with no defect, about 0.35 eV from its band's edge. So a defect binds one only by as much as its level is deeper than that.", "Some of these results are doubtful; see the notes after them."], "band_gap_eV": {"HSE06": 5.62, "DD-r²SCAN": 6.33, "HISS": 6.49, "r²SCAN": 4.47}, "level_above_valence_band_eV": {"HSE06": 5.3, "DD-r²SCAN": 5.79, "HISS": 6.14, "r²SCAN": 4.47}, "distance_between_the_minima_u½Å": {"HSE06": 5.14, "DD-r²SCAN": 5.19, "HISS": 5.42, "r²SCAN": 5.15}, "longest_move_of_an_atom_Å": {"HSE06": 0.34, "DD-r²SCAN": 0.34, "HISS": 0.35, "r²SCAN": 0.34}, "part_of_each_relaxation_energy_from_ions_beyond_the_cell_eV": 0.29, "states": [{"charge": -2, "net_spin_μB": 1, "structure_in_HSE06": "One Al lies on a 7-fold site of Zr, with 5 O at 1.87 to 2.19 Å. A 3-fold site of O is empty, 2.21 Å from the Al.", "relaxation_energy_eV": {"HSE06": 0.86, "DD-r²SCAN": 0.9, "HISS": 0.97, "r²SCAN": 0.77}, "phonon_energy_meV": {"HSE06": 15, "DD-r²SCAN": 16, "HISS": 16, "r²SCAN": 14}, "Huang_Rhys_factor": {"HSE06": 41.0, "DD-r²SCAN": 42.0, "HISS": 45.0, "r²SCAN": 37.0}}, {"charge": -3, "net_spin_μB": 0, "structure_in_HSE06": "One Al lies on a 7-fold site of Zr, with 5 O at 1.88 to 2.10 Å. A 3-fold site of O is empty, 2.15 Å from the Al. Of the host's other atoms, these have drawn together: Zr–Hf from 3.72 to 3.01 Å and Hf–O from 3.28 to 2.55 Å.", "relaxation_is_a_rough_one_from_an_extended_curve_in": "r²SCAN", "relaxation_energy_eV": {"HSE06": 0.86, "DD-r²SCAN": 0.9, "HISS": 0.99, "r²SCAN": 0.7}, "phonon_energy_meV": {"HSE06": 17, "DD-r²SCAN": 17, "HISS": 18, "r²SCAN": 15}, "Huang_Rhys_factor": {"HSE06": 37.0, "DD-r²SCAN": 39.0, "HISS": 43.0, "r²SCAN": 30.0}}], "electron_capture": {"reaction": "Al_Zr–v_O(-2) + e⁻ → Al_Zr–v_O(-3)", "centre": "repulsive", "energy_released_eV": {"HSE06": 0.32, "DD-r²SCAN": 0.54, "HISS": 0.35, "r²SCAN": 0.0}, "barrier_on_the_curves_eV": {"DD-r²SCAN": 0.05}, "Marcus's_barrier_eV": {"HSE06": 0.09, "DD-r²SCAN": 0.04, "HISS": 0.1, "r²SCAN": 0.19}, "absorbed_light_that_frees_the_carrier_eV": {"HSE06": 1.18, "DD-r²SCAN": 1.43, "HISS": 1.32, "r²SCAN": 0.77}, "doubts_on_the_cross_section": "The coupling along the line is very weak, as it is where symmetry forbids it, so other vibrations, or a band just past the edge, may carry the capture.", "direct_multiphonon_cross_section_at_300_K_cm²": {"HSE06": 1.1e-21, "DD-r²SCAN": 1.1e-20, "HISS": 4.9e-22, "r²SCAN": 1.4e-23}, "its_range_among_the_hybrids_in_decades": 1.4, "in_HSE06": {"coupling_eV_per_u½Å": 0.0013, "coupling_taken_at": "Al_Zr–v_O(-3)", "Sommerfeld_factor_at_300_K": 0.0004, "coefficient_at_300_K_cm³_per_s": 9.8e-15, "cross_section_cm²": {"150 K": 1.8e-23, "450 K": 7.3e-21}, "its_activation_energy_near_300_K_eV": 0.13}}, "hole_capture": {"reaction": "Al_Zr–v_O(-3) + h⁺ → Al_Zr–v_O(-2)", "centre": "attractive", "energy_released_eV": {"HSE06": 5.3, "DD-r²SCAN": 5.79, "HISS": 6.14, "r²SCAN": 4.47}, "barrier_rests_on_an_extended_curve_in": "HSE06, DD-r²SCAN, HISS and r²SCAN", "barrier_on_the_curves_eV": {"HSE06": "over 2.5", "DD-r²SCAN": "over 2.5", "HISS": "over 2.5", "r²SCAN": "over 2.5"}, "Marcus's_barrier_eV": {"HSE06": "over 2.5", "DD-r²SCAN": "over 2.5", "HISS": "over 2.5", "r²SCAN": "over 2.5"}, "emitted_light_eV": {"HSE06": 4.44, "DD-r²SCAN": 4.9, "HISS": 5.17, "r²SCAN": 3.7}, "its_width_at_0_K_eV": {"HSE06": 0.41, "DD-r²SCAN": 0.42, "HISS": 0.42, "r²SCAN": 0.4}, "doubts_on_the_cross_section": "In HSE06 the capture releases over three times its relaxation energy, where one vibration gives far too little, and other routes usually take over. The coupling along the line is very weak, as it is where symmetry forbids it, so other vibrations, or a band just past the edge, may carry the capture. An attractive centre often captures much faster through its hydrogen-like states.", "direct_multiphonon_cross_section_at_300_K_cm²": {"HSE06": "under 1e-24", "DD-r²SCAN": "under 1e-24", "HISS": "under 1e-24", "r²SCAN": "under 1e-24"}, "in_HSE06": {"coupling_eV_per_u½Å": 0.0002, "coupling_taken_at": "Al_Zr–v_O(-3)", "Sommerfeld_factor_at_300_K": 27.0}}, "agreement_between_methods": {"the_level_lies": {"in the gap's upper half": "HSE06, DD-r²SCAN and HISS", "outside the gap": "r²SCAN"}, "the_lower_barrier_on_the_curves_is": {"the electron's": "HSE06, DD-r²SCAN, HISS and r²SCAN"}, "the_electron's_capture_is": {"not inverted": "HSE06, DD-r²SCAN, HISS and r²SCAN"}, "the_hole's_capture_is": {"inverted": "HSE06, DD-r²SCAN, HISS and r²SCAN"}, "range_of_λ_among_the_hybrids_as_percent_of_its_mean": 13}, "atoms_in_HSE06": {"orbital_that_takes_the_carrier": "By Löwdin's projections at x = 0.5 and one k-point, which can make like atoms differ, it has 35% on Zr1 (mostly d), 18% on Hf1 (mostly d), 7% on Hf3 (mostly d) and 7% on Hf2 (mostly d), and 4% on the half of the atoms that is furthest from the defect.", "bonds_and_near_distances_that_change_most_Å_from_-2_to_-3": ["O9–Hf1 2.255 → 2.714", "Hf1–O6 2.978 → 2.550", "O10–Hf1 2.653 → 2.987", "Zr1–Hf1 3.339 → 3.005", "Hf1–Al1 3.374 → 3.179", "Zr1–O1 2.889 → 3.011", "Zr2–O8 3.081 → 2.967", "Zr1–Al1 3.517 → 3.420", "O5–Al1 2.192 → 2.100"], "shortest_distances_between_a_vacancy's_neighbours_Å": ["Zr–Hf 3.34 → 3.01 (3.72 in the perfect crystal)", "Hf–Al 3.37 → 3.18 (3.42 in the perfect crystal)", "Zr–Al 3.52 → 3.42 (3.76 in the perfect crystal)"], "columns": "atom | place at x = 0, in Å from the defect's middle | move to x = 1, in Å | moments at x = 0 and 1, in μB | Bader charges likewise", "nearest_atoms": ["Al1 | 0.89 0.47 0.46 | -0.10 0.00 0.05 | 0.02 0.00 | 2.56 2.51", "Zr1 | -1.58 -2.02 0.25 | 0.04 0.00 0.00 | 0.49 0.00 | 1.93 1.84", "O1 | 0.27 -0.55 1.90 | 0.07 0.04 0.15 | 0.02 0.00 | -1.53 -1.52", "Hf1 | -1.31 0.34 -2.10 | -0.04 -0.19 0.27 | 0.07 0.00 | 2.05 1.67", "O2 | 1.71 -0.98 -0.39 | -0.07 -0.01 0.04 | 0.00 0.00 | -1.52 -1.51", "O3 | 2.19 1.44 1.42 | 0.00 0.00 -0.01 | 0.00 0.00 | -1.50 -1.49", "O4 | 0.06 1.55 -0.88 | -0.03 0.03 -0.03 | 0.01 0.00 | -1.55 -1.54", "O5 | -0.36 1.89 1.57 | 0.04 0.03 -0.01 | 0.01 0.00 | -1.43 -1.46", "O6 | -3.42 -1.09 -0.55 | 0.12 0.08 -0.11 | 0.02 0.00 | -1.39 -1.41", "O7 | 2.69 1.69 -1.15 | -0.01 0.01 -0.02 | 0.00 0.00 | -1.34 -1.34", "Hf2 | 1.13 -2.04 -2.10 | -0.04 0.01 0.01 | 0.05 0.00 | 2.67 2.62", "O8 | -2.35 -1.10 -3.11 | -0.05 0.04 -0.08 | 0.01 0.00 | -1.39 -1.39", "Hf3 | -1.42 0.52 2.77 | 0.00 0.00 -0.04 | 0.06 0.00 | 2.74 2.69", "O9 | -0.38 1.88 -3.46 | 0.07 0.10 -0.08 | 0.00 0.00 | -1.40 -1.39", "O10 | -3.10 1.61 -3.59 | -0.05 0.08 -0.05 | 0.00 0.00 | -1.37 -1.35", "Zr2 | -4.36 0.51 -4.80 | 0.01 -0.01 0.01 | 0.00 0.00 | 2.73 2.73"]}, "curves_in_HSE06": {"columns": "x | Q in u½Å | the cell's energy in eV above its own minimum, of Al_Zr–v_O(-2) | of Al_Zr–v_O(-3). Brackets mark a point that the curve leaves out, as one charge's electrons are changing their state there or before it, and a dash one that wasn't obtained.", "points": ["-1.20 | -6.18 | 2.674 | –", "-0.98 | -5.03 | 1.467 | –", "-0.73 | -3.74 | 0.661 | (1.517)", "-0.48 | -2.48 | 0.237 | (1.086)", "0.00 | 0.00 | 0.000 | 0.571", "0.25 | 1.29 | 0.040 | 0.357", "0.50 | 2.57 | 0.146 | 0.178", "0.75 | 3.86 | 0.318 | 0.050", "1.00 | 5.14 | 0.572 | 0.000", "1.43 | 7.37 | 1.297 | 0.203", "1.72 | 8.86 | 2.063 | 0.636", "2.03 | 10.42 | 3.177 | 1.431", "2.32 | 11.96 | (4.633) | 2.631"]}, "host_crystal": {"primitive_cell_Å": ["0.0000 5.0511 0.0000", "-0.0077 0.0000 5.0781", "5.2654 0.0000 -0.0080"], "supercell_matrix": [[-2, 1, -1], [1, -2, -1], [-1, -2, 1]], "nearest_image_Å": 12.5, "means_over_directions_in_r²SCAN": {"optical_permittivity": 4.88, "static_permittivity": 23.6, "mean_longitudinal_optical_phonon_meV": 83}, "masses_of_one_band_and_valley_in_HSE06": {"electron": {"density_of_states": 1.8, "harmonic_mean": 1.8}, "hole": {"density_of_states": 2.5, "harmonic_mean": 1.7}}}, "notes_on_the_results": {"notes_with_values_in_HSE06_unless_they_name_another_method": ["Al_Zr–v_O(-2) is never the lowest charge (a negative U), by at least 0.25 eV: -1 and -3 are equal at 5.55 eV from the valence band's edge, though their lowest states and its own aren't all on one kind of site.", "At the other charge's structure Al_Zr–v_O(-3) has a lower electronic state than the one whose values are given: by 0.07 eV in HISS (net spin 0 μB).", "In the search for starts this pair at -2 and -3 lay above its separated parts at every Fermi level, so there it isn't bound, and would last only while they can't move.", "In r²SCAN the level lies outside the gap, so one of the two charges would give up its carrier to a band."]}, "run_times": ["HSE06 relaxation and search for lower electronic states in our DFT code, 3 runs (143 atoms): 40 to 42 s each on one H100.", "HSE06 in our DFT code: both charges' relaxations, the points of both curves, and the searches for lower electronic states (143 atoms): 278 s on one H100.", "HSE06 relaxation of the perfect supercell, and band edges in the primitive cell, in our DFT code (144 atoms): 24 s on one H200.", "HSE06 electron–phonon couplings with the band edges in our DFT code (143 atoms): 73 s on one H100.", "DD-r²SCAN in our DFT code: both charges' relaxations, the points of both curves, and the searches for lower electronic states (143 atoms): 334 s on one H100.", "DD-r²SCAN relaxation of the perfect supercell, and band edges in the primitive cell, in our DFT code (144 atoms): 24 s on one H200.", "HISS in our DFT code: both charges' relaxations, the points of both curves, and the searches for lower electronic states (143 atoms): 415 s on one H100.", "HISS relaxation of the perfect supercell, and band edges in the primitive cell, in our DFT code (144 atoms): 34 s on one H200.", "r²SCAN in our DFT code: both charges' relaxations, the points of both curves, and the searches for lower electronic states (143 atoms): 1,639 s on 32 vCPUs (AMD EPYC 9755).", "r²SCAN relaxation of the perfect supercell, and band edges in the primitive cell, in our DFT code (144 atoms): 17 s on 32 vCPUs (AMD EPYC)."]}